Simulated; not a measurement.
{"formula": "CdGeAs2", "space_group": "I-42d", "property": "relaxed structure and ground state", "method": {"name": "PBE", "program": "VASP 6.6.1", "in_general": "The crystal is relaxed with density functional theory in VASP, a plane-wave PAW code, using PBE, a GGA functional, with spin. DFT starts from a learned potential's guess (PET-MAD or PET-OMat) where that lies near the starting structure, and from the starting structure too where the guess goes far. A few collinear magnetic orders are tried wherever a moment survives, and the relaxation keeps the starting symmetry unless such an order lowers it. All this is at 0 K, for perfectly ordered crystals, without zero-point energy, spin–orbit coupling, a Hubbard U or long-range dispersion forces. VASP gives the energies, forces and stresses, and our own optimiser moves the atoms and the cell, with the stress corrected for the finite cutoff."}, "values": {"volume_Å3_per_atom": 26.32, "density_g_per_cm3": 5.28, "formation_energy_eV_per_atom": -0.098, "band_gap_eV": 0.0, "magnetic_order": "none"}, "structure": {"cell": {"a": 6.055, "c": 11.483}, "sites": [["Cd", "4a", 0, 0, 0], ["Ge", "4b", 0, 0, 0.5], ["As", "8d", 0.2766, 0.25, 0.125]], "relaxed_in": "PBE", "starting_structure": "a calculated one from the Materials Project", "before_relaxation": {"space_group": "I-42d", "cell": {"a": 5.978, "c": 11.329}, "sites": [["Cd", "4a", 0, 0, 0], ["Ge", "4b", 0, 0, 0.5], ["As", "8d", 0.2788, 0.25, 0.125]]}}, "notes_on_the_results": {"notes": ["Relaxed CdGeAs₂: space group I-42d, 8 atoms in the primitive cell, 26.32 Å³ per atom, 5.28 g/cm³", "Neighbours: Cd has 4 As at 2.68 Å [CdAs₄ tetrahedron, angles 107 to 115°]. Ge has 4 As at 2.49 Å [GeAs₄ tetrahedron]. As has 2 Ge at 2.49 Å and 2 Cd at 2.68 Å.", "Formation energy: −0.098 eV per atom, from hcp Cd (space group P6_3/mmc), Ge (space group Fd-3m) and grey As (space group R-3m).", "Magnetism: no moments survive from a start with parallel spins.", "Band gap (PBE): none, or under 0.05 eV, as the valence and conduction bands touch or nearly do. They are at most 0.02 eV apart, and the search goes no further. The density of states at the Fermi level, averaged over about 0.1 eV, is under 0.02 per eV per atom."]}, "run_times": {"this_calculation": ["VASP, PBE single point, 3 runs (8 atoms): from 26 s (3×3×3 k-mesh, spin-polarised, light settings) to 43 s (5×5×5 k-mesh) on 16 vCPUs, summing to 1.8 min.", "The learned potential PET-OMat, finite-difference Hessian to precondition DFT's relaxation (8 atoms): 11 s on 4 vCPUs (AMD EPYC).", "VASP, PBE relaxation (8 atoms, 75 k-points, 3 steps): 54 s on 16 vCPUs (AMD EPYC).", "VASP, PBE single point with band energies (8 atoms, 5×5×5 k-mesh, bands at 308 k-points): 4.2 min on 16 vCPUs (AMD EPYC).", "Together these used 1.8 vCPU-hours."]}}